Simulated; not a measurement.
{"formula": "Hf5CuZn4", "space_group": "P4/mmm", "property": "magnetic ground state among collinear orders", "method": {"name": "r²SCAN", "program": "dft", "known_error": "On metals with no moment on V to Ni or in an f shell in our tests, it told rightly whether a magnet has a net moment or is an antiferromagnet in 4 of 7, gave moments to 7 of 18 that have no magnetic order, and made weak magnets' moments several times too large. Its competing phases and elements may have used any of our builds. Put on one zero, their energies agreed within 0.13 meV per atom in nine of ten, but about one magnetic run in fifty ended in another state."}, "notes": ["The moments are spins alone, and a site's is that within a sphere whose radius is about 0.4 of its atom's shortest bond.", "A label such as Hf3 counts that element's sites, in the structure's order.", "The values with spin–orbit coupling rest on a further run, with no atom moved and the spins started along c. All the others leave it out."], "caution": "Some of these results are doubtful; see the notes after them.", "values": {"magnetic_order": "antiferromagnetic", "kind_of_order_is_decided_in_this_method": false, "net_moment_μB_per_formula_unit": 0.0, "site_moments_μB": {"Hf3": [0.19, -0.19], "Cu": [0.07, -0.07]}, "with_spin_orbit": {"sizes_of_spin_moments_μB": {"Hf": {"from": 0.0, "to": 0.18}}}, "without_it_on_the_same_k_points": {"sizes_of_spin_moments_μB": {"Hf": {"from": 0.0, "to": 0.17}}}, "list_of_orders": [{"order": "the ground state's order (spins opposed in all of the Hf3–Hf3 pairs at 13.20 Å)", "energy_meV_per_magnetic_atom": -1.0}, {"order": "parallel spins", "energy_meV_per_magnetic_atom": 0}, {"order": "no moments", "energy_meV_per_magnetic_atom": 9.3}]}, "structure": {"cell": {"a": 3.269, "c": 16.351}, "sites": [["Hf", "1a", 0, 0, 0], ["Hf", "2g", 0, 0, 0.2014], ["Hf", "2g", 0, 0, 0.4037], ["Cu", "1d", 0.5, 0.5, 0.5], ["Zn", "2h", 0.5, 0.5, 0.1006], ["Zn", "2h", 0.5, 0.5, 0.3024]], "relaxed_in": "r²SCAN", "starting_structure": "a calculated one from the Alexandria database"}, "ground_state": {"method": "r²SCAN", "program": "dft", "energy_above_hull_meV_per_atom": 36}, "notes_on_the_results": {"notes": ["By their coarse meshes of k-points, the list's energies can be several meV off.", "The magnetic order is undecided, since the lowest states are too close to rank with confidence. One of them has a net moment of 0.8 μB per formula unit, and the values are for another. Spins are parallel out to 13.08 Å, and opposed in all of the Hf3–Hf3 pairs at 13.20 Å and in none at 13.45 Å. The spins form (001) layers 3.1 to 13.2 Å apart, two up and two down. DFT often gives a metal weak moments that the real one lacks, so this one's may not be real.", "This is the lowest state found from 13 collinear starts. The list's distances and energies, per magnetic atom, are from rougher runs with fewer k-points, on the structure relaxed from parallel spins. With the full k-points, and relaxed only where that promised a gain, this state lies 2.6 meV per magnetic atom below parallel spins. Relaxing this order promised next to no gain, so its structure is the one to which the parallel start relaxed. The atoms that count as magnetic here are 2/5 of the Hf."]}}